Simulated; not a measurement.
{"formula": "Ba2MnN3", "space_group": "Cmce", "property": "orbital make-up of the electronic states", "method": {"name": "r²SCAN, with Löwdin's projections of the states", "program": "our DFT code", "known_error": "In our tests on 61 crystals, our DFT code and VASP agreed within 0.05 eV on a centre and 1 point on a share nine times in ten, but another choice of orbitals often changes a share by 10 to 60% of itself, and typically moves a centre by 0.1 eV, or by 0.3 for an early metal's d and 0.7 for a metal's p."}, "notes": ["Our DFT code projects the states on free atoms' orbitals, made orthogonal by Löwdin's method, and our own script averages over energy, so counts and shares are approximate.", "A shell's centre is the mean energy of the middle 80% of its filled states, over all its element's atoms, and its marks are the means around their 10% and 90% points. Its count includes its share of the bonds, so a formally empty shell has one too.", "What a shell has below the lowest energy that is counted, as in the 2s bands of N, O and F, is left out, so its count can be short.", "Energies are from the valence-band top, and states are counted down to −12 eV, or −17 for Ba 5p. A shell may have gaps between its marks, so its centre is a mean and needn't be a level. Weight in a distant band can pull a mark far out, and the centre too.", "The shares of the highest filled and the lowest empty state are means over any states that are degenerate with them. Those within 0.3 eV can differ, since a flatter band nearby can outweigh that state.", "The rest of the states lies in shells that aren't named, such as most elements' outer s, or in no orbital, as between the atoms. Most metals' empty p shells aren't projected on, so their neighbours' counts and shares take in part of that weight.", "The empty d shell of Ba is projected on for the shares, and not for the counts.", "The d shell of Ba is wide enough to take in part of the neighbours' states, so its weight in the filled states can be too high.", "These states are calculated without spin–orbit coupling, which would split Ba 5p.", "The remaining notes are on the crystal's structure and ground state.", "r²SCAN can choose the wrong magnetic order, or give one to a crystal that really has none."], "caution": "The crystal's structure or ground state is in some doubt; see the notes after the results.", "structure": {"cell": {"a": 5.773, "b": 11.524, "c": 12.835}, "sites": [["Ba", "8f", 0, 0.0592, 0.1442], ["Ba", "8f", 0, 0.141, 0.5793], ["Mn", "8f", 0, 0.2433, 0.3314], ["N", "8e", 0.25, 0.2718, 0.25], ["N", "8f", 0, 0.0963, 0.3649], ["N", "8f", 0, 0.1684, 0.9408]], "relaxed_in": "r²SCAN", "starting_structure": "a calculated one from the Alexandria database"}, "values": {"filled_shells": {"Ba 5p": {"electrons_per_atom": 5.9, "centre_eV": -13.2, "lower_mark_eV": -14.8, "upper_mark_eV": -12.1}, "Mn 3d": {"electrons_per_atom": 5.1, "centre_eV": -4.02, "lower_mark_eV": -5.4, "upper_mark_eV": -0.8}, "N 2p": {"electrons_per_atom": 4.3, "centre_eV": -3.27, "lower_mark_eV": -5.2, "upper_mark_eV": -1.3}}, "shares_within_0.3_eV_of_the_valence_band_top_percent": {"N 2p": 50, "Mn 3d": 35, "Ba 5d": 10, "the rest": 5}, "shares_within_0.3_eV_of_the_conduction_band_bottom_percent": {"Mn 3d": 46, "N 2p": 26, "Ba 5d": 21, "the rest": 7}, "shares_of_the_highest_filled_state_percent": {"N 2p": 57, "Mn 3d": 34, "Ba 5d": 3, "the rest": 5}, "shares_of_the_lowest_empty_state_percent": {"Ba 5d": 39, "Mn 3d": 33, "N 2p": 25, "the rest": 3}}, "ground_state": {"method": "r²SCAN", "program": "our DFT code", "energy_above_hull_meV_per_atom": 0, "magnetic_order": "antiferromagnetic"}, "notes_on_the_results": {"notes": ["The highest energy at which Ba 5p holds most of the states is −12.02 eV, and the next band begins 6.35 eV above that.", "The remaining notes are on the crystal's structure and ground state.", "Without a U, the gap in r²SCAN of a compound with moments on an open d shell can be several times too narrow."]}, "run_times": {"this_property": ["Our DFT code, r²SCAN single point with density of states, 2 runs (24 atoms, 108 k-points, 605-point k-mesh for the density of states, spin-polarised): 4.0 to 4.3 min each on 16 vCPUs (AMD EPYC).", "Of these, the runs added for the analysis of the shells (methods run: r²SCAN) used 63 vCPU-minutes.", "Of these, the runs added for the analysis of the band edges (methods run: r²SCAN) used 68 vCPU-minutes.", "A calculation may also rest on runs that weren't added for it."]}}